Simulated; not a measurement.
{"formula": "LiLa2IrO6", "space_group": "P2_1/c", "property": "phonon spectrum", "method": {"name": "harmonic phonons by finite displacements in r²SCAN", "program": "The DFT code for the forces and phonopy 4.13 for the dynamical matrices, with our own scripts for the force constants, their interpolation and the sums", "known_error": "In our tests of r²SCAN on magnetic insulators, mostly with a U, the highest optical frequency at Γ, without any longitudinal shift, was typically 1% from the measured one and at worst 35% (17 crystals), and the entropy, which lacks the spins' part, up to 22% too low (4). Those tests had phonopy's usual interpolation, and not this one, which hasn't been tested against measurement. It's least sure for the softest sound waves, which it can make too stiff or too soft, and so for the displacements, above all in layers, chains or molecules."}, "notes": ["The force constants are from frozen waves at 8 distinct wavevectors, on a superlattice that is at least 11 Å across.", "Its magnetic state has less symmetry than its space group, as has any distortion that comes with it, which can split modes, and where it makes two kinds of one named point, the softer is listed.", "The LO–TO splitting is from Born charges and ε∞ found by perturbation theory with PBEsol+U, on the crystal as relaxed in PBEsol+U, with a U of 2.5 eV on Ir, so the longitudinal modes and the highest frequency are less sure than the rest.", "The sums over the modes are given whether or not the crystal survives to each temperature, and leave out anharmonicity, thermal expansion and the spins' part.", "An instability between the calculated wavevectors could be missed, as could a weak one to a uniform strain.", "The Debye temperature is that of a Debye spectrum with the same mean frequency, and can lie far from the usual one, which rests on the sound waves.", "Wavevectors q are in the reciprocal axes of the conventional cell.", "The values leave out spin–orbit coupling.", "The remaining notes are on the crystal's structure and ground state.", "The magnetic orders were compared without spin–orbit coupling, which is strong on Ir, and can change which is lowest.", "r²SCAN can choose the wrong magnetic order, or give one to a crystal that really has none."], "caution": "The crystal's structure or ground state is in some doubt; see the notes after the results.", "structure": {"cell": {"a": 5.528, "b": 5.627, "c": 9.566, "beta": 124.04}, "sites": [["Li", "2a", 0, 0, 0], ["La", "4e", 0.2366, 0.0505, 0.7456], ["Ir", "2d", 0.5, 0, 0.5], ["O", "4e", 0.1663, 0.1993, 0.4558], ["O", "4e", 0.2679, 0.7203, 0.4592], ["O", "4e", 0.3325, 0.0171, 0.2541]], "relaxed_in": "r²SCAN", "starting_structure": "a measured one from the Crystallography Open Database"}, "values": {"has_imaginary_modes": false, "highest_frequency_cm-1": 687, "optical_frequencies_at_gamma_cm-1": [73, 88, 90, 99, 104, 129, 131, 134, 138, 138, 141, 148, 154, 157, 159, 182, 190, 203, 242, 264, 271, 275, 281, 289, 295, 306, 311, 318, 320, 324, 332, 340, 340, 344, 353, 366, 369, 371, 374, 387, 387, 390, 419, 426, 433, 519, 543, 557, 562, 565, 571, 584, 595, 606, 613, 650, 687], "frequencies_at_zone_boundary_cm-1": {"q = (1/2, 1/2, 1/2)": [52, 52, 65, 65, 93, 93, 96, 96, 103, 103, 125, 125, 138, 138, 147, 147, 158, 158, 197, 197, 227, 227, 270, 270, 275, 275, 295, 295, 311, 311, 313, 313, 337, 337, 342, 342, 354, 354, 372, 372, 380, 380, 396, 396, 436, 436, 448, 448, 554, 554, 564, 564, 572, 572, 606, 606, 627, 627, 648, 648], "q = (0, 0, 1/2)": [53, 53, 59, 59, 96, 96, 109, 109, 112, 112, 125, 125, 144, 144, 150, 150, 170, 170, 189, 189, 216, 216, 262, 262, 283, 283, 298, 298, 309, 309, 322, 322, 330, 330, 336, 336, 352, 352, 372, 372, 379, 379, 389, 389, 424, 424, 437, 437, 534, 534, 564, 564, 570, 570, 593, 593, 611, 611, 676, 676], "q = (1/2, 1/2, 0)": [55, 55, 65, 65, 84, 84, 93, 93, 107, 107, 122, 122, 143, 143, 150, 150, 161, 161, 201, 201, 212, 212, 255, 256, 279, 280, 306, 306, 308, 309, 319, 319, 335, 335, 346, 346, 358, 359, 373, 374, 376, 377, 400, 400, 435, 435, 445, 446, 531, 532, 574, 575, 582, 583, 609, 614, 620, 621, 648, 649], "q = (0, 1/2, 1/2)": [59, 59, 77, 77, 80, 80, 103, 103, 106, 106, 132, 132, 136, 136, 150, 150, 159, 159, 193, 193, 219, 219, 258, 258, 287, 287, 302, 302, 315, 315, 332, 332, 342, 342, 347, 347, 348, 348, 369, 369, 386, 386, 388, 388, 440, 440, 450, 450, 527, 527, 550, 550, 552, 552, 589, 589, 649, 649, 666, 666], "q = (1/2, 0, 0)": [64, 74, 82, 83, 90, 96, 101, 102, 105, 107, 111, 127, 138, 142, 147, 148, 159, 160, 181, 192, 201, 221, 248, 267, 280, 296, 296, 308, 310, 314, 314, 320, 326, 336, 345, 346, 354, 359, 362, 374, 381, 382, 384, 398, 433, 452, 460, 464, 526, 535, 541, 547, 561, 564, 591, 592, 646, 650, 655, 668], "q = (0, 1/2, 0)": [69, 69, 73, 73, 90, 90, 96, 96, 110, 110, 119, 119, 134, 134, 155, 156, 156, 158, 195, 195, 221, 222, 257, 259, 283, 284, 297, 297, 308, 310, 328, 328, 332, 333, 357, 359, 363, 363, 374, 374, 377, 377, 388, 388, 427, 427, 448, 454, 531, 534, 547, 549, 572, 572, 587, 589, 636, 653, 663, 666], "q = (1/2, 0, 1/2)": [70, 70, 73, 73, 83, 83, 103, 103, 115, 115, 127, 127, 138, 138, 146, 146, 160, 160, 187, 187, 214, 214, 249, 249, 285, 285, 305, 305, 308, 308, 320, 320, 334, 334, 345, 345, 356, 356, 372, 372, 379, 379, 384, 384, 442, 442, 449, 449, 539, 539, 555, 555, 574, 574, 587, 587, 634, 634, 664, 664]}, "dispersion_cm-1": {"(ζ, 0, 0)": {"ζ = 0": [0, 0, 0, 73, 88, 90, 99, 105, 129, 133, 134, 138, 138, 147, 148, 157, 159, 178, 182, 190, 203, 242, 264, 271, 275, 283, 289, 295, 311, 316, 320, 322, 329, 332, 340, 342, 344, 353, 366, 371, 374, 377, 387, 390, 417, 426, 433, 455, 519, 543, 559, 562, 571, 578, 584, 606, 613, 624, 650, 687], "ζ = 1/4*": [43, 52, 70, 80, 83, 90, 97, 110, 120, 123, 124, 129, 138, 142, 146, 153, 160, 165, 186, 190, 202, 230, 255, 265, 278, 293, 296, 303, 311, 313, 320, 321, 323, 330, 345, 345, 353, 356, 366, 373, 374, 380, 386, 388, 432, 438, 439, 457, 527, 540, 550, 559, 564, 578, 588, 589, 630, 630, 656, 680], "ζ = 1/2": [64, 74, 82, 83, 90, 96, 101, 102, 105, 107, 111, 127, 138, 142, 147, 148, 159, 160, 181, 192, 201, 221, 248, 267, 280, 296, 296, 308, 310, 314, 314, 320, 326, 336, 345, 346, 354, 359, 362, 374, 381, 382, 384, 398, 433, 452, 460, 464, 526, 535, 541, 547, 561, 564, 591, 592, 646, 650, 655, 668]}, "(0, ζ, 0)": {"ζ = 0": [0, 0, 0, 73, 88, 90, 99, 104, 129, 131, 138, 138, 141, 141, 154, 155, 157, 175, 182, 190, 203, 242, 264, 275, 277, 281, 289, 298, 306, 311, 318, 324, 324, 339, 340, 341, 353, 356, 366, 369, 371, 383, 387, 390, 419, 426, 433, 443, 519, 543, 557, 565, 569, 571, 594, 595, 607, 644, 651, 687], "ζ = 1/4*": [41, 44, 48, 76, 89, 96, 96, 99, 119, 120, 132, 132, 137, 138, 151, 155, 157, 165, 190, 192, 210, 233, 261, 266, 280, 288, 294, 298, 304, 315, 317, 327, 328, 336, 349, 351, 353, 364, 366, 367, 382, 384, 386, 393, 413, 427, 443, 448, 527, 529, 555, 562, 568, 578, 587, 589, 629, 643, 650, 682], "ζ = 1/2": [69, 69, 73, 73, 90, 90, 96, 96, 110, 110, 119, 119, 134, 134, 155, 156, 156, 158, 195, 195, 221, 222, 257, 259, 283, 284, 297, 297, 308, 310, 328, 328, 332, 333, 357, 359, 363, 363, 374, 374, 377, 377, 388, 388, 427, 427, 448, 454, 531, 534, 547, 549, 572, 572, 587, 589, 636, 653, 663, 666]}, "(0, 0, ζ)": {"ζ = 0": [0, 0, 0, 73, 88, 90, 99, 105, 129, 134, 134, 138, 138, 147, 148, 157, 159, 176, 182, 190, 203, 242, 264, 271, 275, 282, 289, 295, 311, 311, 320, 320, 325, 332, 340, 344, 348, 366, 367, 371, 374, 377, 387, 390, 414, 426, 433, 445, 519, 543, 562, 565, 571, 581, 584, 606, 613, 616, 650, 687], "ζ = 1/4*": [28, 32, 52, 71, 79, 91, 104, 110, 124, 125, 126, 136, 142, 144, 146, 156, 163, 175, 185, 190, 206, 232, 263, 265, 280, 283, 291, 298, 310, 311, 321, 323, 327, 328, 339, 343, 345, 360, 368, 376, 376, 378, 387, 388, 417, 430, 431, 443, 524, 541, 563, 564, 570, 578, 585, 602, 610, 614, 661, 685], "ζ = 1/2": [53, 53, 59, 59, 96, 96, 109, 109, 112, 112, 125, 125, 144, 144, 150, 150, 170, 170, 189, 189, 216, 216, 262, 262, 283, 283, 298, 298, 309, 309, 322, 322, 330, 330, 336, 336, 352, 352, 372, 372, 379, 379, 389, 389, 424, 424, 437, 437, 534, 534, 564, 564, 570, 570, 593, 593, 611, 611, 676, 676]}}, "density_of_states": {"bin_width_cm-1": 40, "percent_of_modes": [0, 6, 10, 12, 5, 3, 4, 11, 12, 10, 3, 3, 0, 6, 7, 3, 4, 0]}, "mean_frequency_cm-1": 317, "mean_frequency_by_element_cm-1": {"Li": 342, "La": 122, "Ir": 192, "O": 398}, "debye_temperature_of_the_mean_frequency_K": 607, "widest_gap_cm-1": 55, "branch_groups": [{"branches": 44, "range_cm-1": [0, 402], "kinetic_energy_percent": {"O": 48, "La": 27, "Li": 13, "Ir": 12}}, {"branches": 4, "range_cm-1": [413, 464], "kinetic_energy_percent": {"O": 89}}, {"branches": 12, "range_cm-1": [519, 687], "kinetic_energy_percent": {"O": 94}}], "zero_point_energy_meV_per_atom": 58.9, "vibrational_free_energy_meV_per_atom": {"50 K": 59, "100 K": 57, "200 K": 46, "298 K": 27, "600 K": -69, "1000 K": -252}, "vibrational_entropy_J_per_K_mol_atoms": {"50 K": 1.9, "100 K": 6.1, "200 K": 14.8, "298 K": 22.1, "600 K": 37.5, "1000 K": 49.8}, "isochoric_heat_capacity_J_per_K_mol_atoms": {"50 K": 3.8, "100 K": 8.9, "200 K": 16.4, "298 K": 20.0, "600 K": 23.5, "1000 K": 24.4}, "isochoric_specific_heat_at_298_K_J_per_g_K": 0.349, "mean_on_site_force_constant_N_per_m": {"Li": 49, "La": 158, "Ir": 684, "O": 172}, "rms_displacement_along_one_axis_at_298_K_Å": {"Li": 0.117, "La": 0.08, "Ir": 0.061, "O": 0.089}, "rms_displacement_along_one_axis_at_0_K_Å": {"Li": 0.087, "La": 0.035, "Ir": 0.027, "O": 0.058}, "rms_displacement_by_axis_at_298_K_Å": {"Li": {"a": 0.12, "b": 0.118, "c": 0.111}, "La": {"a": 0.082, "b": 0.083, "c": 0.079}, "Ir": {"a": 0.061, "b": 0.064, "c": 0.061}, "O": {"a": 0.088, "b": 0.091, "c": 0.089}}}, "ground_state": {"method": "r²SCAN", "program": "dft", "energy_above_hull_meV_per_atom": 0, "magnetic_order": "antiferromagnetic"}, "notes_on_the_results": {"notes": ["For the interpolation, each force constant, apart from the dipoles' part, which is summed by Ewald's method, is shared among its pair's periodic images, with weights that fall as the seventh power of their distance, and the shares are then adjusted to meet Born and Huang's conditions of rotational invariance and zero stress. That leaves the modes at the superlattice's own wavevectors as they were calculated.", "The optical frequencies at Γ are without the shift of the longitudinal modes, which takes none above the highest.", "The zone's boundary is listed only where a wave doubles the cell. The softest mode there has 76% of its kinetic energy on La and 14% on Ir. La moves furthest.", "The forces are those of its calculated antiferromagnetic order at 0 K.", "The dispersion's lines are in the reciprocal axes of the conventional cell, and run from Γ up to the wave that doubles the primitive cell. A point with * is interpolated, which is least sure for the lowest branches, and can make a real mode imaginary, or an imaginary one real. At ζ = 0 the longitudinal modes have their shift for that direction.", "The remaining notes are on the crystal's structure and ground state.", "Without a U, the gap in r²SCAN of a compound with moments on an open d shell can be several times too narrow.", "By the formula's charges, its Ir has four 5d electrons, and in an octahedron spin–orbit coupling usually leaves such an ion with no moment (J = 0). So the real crystal may well have no moments on Ir, and no order of them. In our tests K₂OsBr₆ and Ba₂YIrO₆ kept their moments even with the coupling, though both are really non-magnetic (Warzanowski et al., doi:10.1103/PhysRevB.108.125120, 2023; and Hammerath et al., arXiv:1707.06027, 2017)."]}, "run_times": {"this_property": ["r²SCAN single point, 274 runs (spin-polarised): from 67 s (40 atoms, 128 k-points) to 3.6 min (80 atoms, 64 k-points) on 16 vCPUs (AMD EPYC), summing to 11 h.", "PBEsol+U single point, 2 runs (40 atoms, 16 k-points, spin-polarised): 38 to 46 s each on 4 vCPUs (AMD EPYC).", "PBEsol+U single point, 2 runs (40 atoms, spin-polarised): 41 s (80 k-points) and 44 s (96 k-points) on 16 vCPUs (AMD EPYC).", "PBEsol+U search for the lowest filling of the orbitals (40 atoms, 6 k-points, spin-polarised, light settings): 2.2 min on 4 vCPUs (AMD EPYC).", "PBEsol+U relaxation (40 atoms, 54 k-points, spin-polarised, 7 steps): 70 s on 16 vCPUs (AMD EPYC).", "PBEsol+U single point with band energies, 3 runs (40 atoms, 80 k-points, spin-polarised): from 74 s (bands at 37 k-points) to 2.4 min (bands at 98 k-points) on 16 vCPUs (AMD EPYC), summing to 5.0 min.", "PBEsol+U DFPT permittivity and Born charges with their ground state (40 atoms, 80 k-points, further k-points of its own for the field's response, spin-polarised): 6.0 min on 16 vCPUs (AMD EPYC).", "phonopy, phonon spectrum and thermal properties from given force constants (20 atoms): 7 s on 4 vCPUs (AMD EPYC).", "phonopy, phonon spectrum and thermal properties from given force constants (20 atoms): 33 s on 1 vCPU (Intel Xeon).", "phonopy, phonon density of states from given force constants (20 atoms): 11 s on 1 vCPU (Intel Xeon).", "phonopy, phonon dispersion from given force constants (20 atoms): 1 s on 1 vCPU (Intel Xeon).", "Together these used 176 vCPU-hours."]}}